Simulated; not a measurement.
{"formula": "LiIn2PuBr6", "space_group": "R-3", "property": "relaxed structure and formation energy", "method": {"name": "r²SCAN+rVV10", "program": "dft", "known_error": "On compounds of Pa to Cm in our tests, with or without rVV10, it missed over 50 measured formation enthalpies by 0.07 to 0.08 eV per atom and 147 volumes by 2.2% on average."}, "notes": ["A learned potential took the relaxation's first steps, and DFT finished it. No distortion of lower symmetry was looked for, except any that an order of spins or orbitals brings, so the crystal may be unstable against one.", "The values with spin–orbit coupling rest on a further run, with no atom moved and the spins started along c. All the others leave it out. With Pa to Cm we haven't tested the coupling's effect on the formation energy against measurement, and it can differ much between functionals and between programs.", "The hull is built from a list of measured and predicted phases of these elements, in the same method. Most of those were relaxed by a learned potential and then loosely by DFT, which in a few left the potential's cell as it was.", "In our tests the cohesive energies of Th to Cm missed by up to 1 eV per atom.", "The density takes Pu's mass number as 244.", "The formation energy is relative to bcc Li, fcc In, distorted δ-Pu (not its usual form, antiferromagnetic in r²SCAN+rVV10, unlike the real metal) and solid Br₂.", "Our list of phases has no other structure of this formula, so none was compared.", "A partly filled 5f shell has several states in r²SCAN, and a calculation can end in one that is up to 0.1 eV per atom above the lowest, with another gap and another ranking of the magnetic orders.", "The moments on plutonium are the spins alone, without the orbital moment, which opposes the spin and is usually as large or larger. The real moments on plutonium, and their order, may be quite different, or they may vanish. With five 5f electrons plutonium's real moment is about 1 μB at most, and with six it is zero, so a larger spin here doesn't mean a larger real moment.", "Plutonium has no stable isotope, so this crystal is radioactive.", "With spin–orbit coupling a gap in r²SCAN+rVV10 is usually too narrow, so it needn't be nearer the real one than the gap without.", "r²SCAN+rVV10 can choose the wrong magnetic order, or give one to a crystal that really has none."], "caution": "Some of these results are doubtful; see the notes after them.", "structure": {"cell": {"a": 7.777, "c": 18.19}, "sites": [["Li", "3a", 0, 0, 0], ["In", "6c", 0, 0, 0.2227], ["Pu", "3b", 0, 0, 0.5], ["Br", "18f", 0.0147, 0.4275, 0.7502]], "relaxed_in": "r²SCAN+rVV10", "before_relaxation": {"source": "a calculated one from the Alexandria database", "space_group": "R3", "cell": {"a": 7.82, "c": 19.329}, "sites": [["Li", "3a", 0, 0, 0], ["In", "3a", 0, 0, 0.2176], ["In", "3a", 0, 0, 0.7222], ["Pu", "3a", 0, 0, 0.5049], ["Br", "9b", 0.0053, 0.4233, 0.2615], ["Br", "9b", 0.0123, 0.5833, 0.7585]]}}, "values": {"formation_energy_eV_per_atom": -1.382, "energy_above_hull_meV_per_atom": 36, "cohesive_energy_eV_per_atom": 3.33, "band_gap_eV": 1.04, "gap_is_direct": true, "least_direct_gap_eV": 1.04, "density_g_per_cm3": 5.02, "volume_Å3_per_atom": 31.76, "magnetic_order": "ferromagnetic", "kind_of_order_is_decided_in_this_method": false, "net_moment_μB_per_formula_unit": 5.0, "formation_energy_with_spin_orbit_eV_per_atom": -1.366, "band_gap_with_spin_orbit_eV": 0.9, "dimensions_of_bonding": 3, "is_polar": false, "nearest_neighbours_Å": {"Li–Br": 2.7, "Pu–Br": 2.86, "In–Br": 3.31}, "neighbours": {"Li": "6 Br at 2.70 Å [LiBr₆ octahedron]", "In": "6 Br (3 at 3.31 and 3 at 3.38 Å)", "Pu": "6 Br at 2.86 Å [PuBr₆ octahedron, angles 85 to 95°]", "Br": "1 Li at 2.70 Å, 1 Pu at 2.86 Å and 2 In at 3.31 and 3.38 Å"}, "lowest_mixture_of_other_formulas": [{"formula": "InBr", "space_group": "Cmcm", "share_of_atoms": 0.4, "formation_energy_eV_per_atom": -0.741, "structure_is_from": "the Materials Project"}, {"formula": "PuBr3", "space_group": "C2/m", "share_of_atoms": 0.4, "formation_energy_eV_per_atom": -1.936, "structure_is_from": "the Materials Project"}, {"formula": "LiBr", "space_group": "Fm-3m", "share_of_atoms": 0.2, "formation_energy_eV_per_atom": -1.736, "structure_is_from": "the Materials Project"}], "energy_above_that_mixture_meV_per_atom": 36}, "notes_on_the_results": {"notes": ["The crystal's relaxation moved far from the starting structure.", "The crystal's relaxation began in space group R3 with 10 atoms in the primitive cell, and ended within 0.03 Å of the higher symmetry of space group R-3.", "Through its 6 Br, Li shares faces with 2 In, and corners with 6 In and 6 Pu. Through its 6 Br, In shares a face with 1 Li, edges with 3 In and 3 Pu, and corners with 3 Li. Through its 6 Br, Pu shares edges with 6 In, and corners with 6 Li.", "The magnetic order is undecided, since the lowest states are too close to rank with confidence.", "A distortion to a lower symmetry strains the crystal by up to 1.1% and shifts atoms by up to 0.09 Å, which is averaged out in the structure that is given. Before that averaging, Pu has 6 Br (4 at 2.85 and 2 at 2.87 Å).", "The magnetic order is in doubt, since the runs that ranked the orders may have filled the orbitals differently.", "The band gap is direct, at the zone-boundary point k = (0.5, 0, 0.5). Both edges of the gap belong to the majority spin. The valence bands are as high at Γ, to within 0.01 eV. r²SCAN puts the filled 5f levels of plutonium too high and the empty ones too low, so the real gap may be much wider than r²SCAN's, as it was by 1.5 to 2 eV in our tests of three dioxides. Here k is in the reciprocal axes of the conventional cell."]}, "run_times": {"relaxation_and_ground_state": ["The learned potential PET-OMat, first guess at the structure, which DFT may not use (10 atoms): 7 s on 4 vCPUs (AMD EPYC).", "r²SCAN+rVV10 single point, 2 runs (10 atoms, spin-polarised): 40 s (4×4×4 k-mesh, light settings) and 82 s (3×3×3 k-mesh) on 4 vCPUs (Intel Xeon).", "r²SCAN+rVV10 single point, 12 runs (spin-polarised): from 19 s (10 atoms, 98 k-points, light settings) to 5.9 min (10 atoms, 5×5×5 k-mesh) on 16 vCPUs, summing to 18 min.", "r²SCAN+rVV10 relaxation, 6 runs (spin-polarised): from 70 s (10 atoms, 5×5×5 k-mesh, 2 steps) to 46 min (20 atoms, 18 k-points, 14 steps) on 16 vCPUs, summing to 86 min.", "r²SCAN+rVV10 relaxation, 2 runs (20 atoms, 64 k-points, spin-polarised, 2 steps): 13 to 24 min each on 32 vCPUs (Intel Xeon).", "r²SCAN+rVV10 relaxation, with its SCF unconverged, 5 runs (20 atoms, spin-polarised): from 2.0 min (18 k-points) to 23 min (64 k-points) on 16 vCPUs, summing to 42 min.", "r²SCAN+rVV10 relaxation, unconverged (20 atoms, 18 k-points, spin-polarised, 30 steps): 71 min on 16 vCPUs (Intel Xeon).", "r²SCAN+rVV10 single point with band energies, 4 runs (10 atoms, spin-polarised): from 99 s (3×3×3 k-mesh, bands at 17 k-points) to 6.9 min (5×5×5 k-mesh, bands at 30 k-points) on 16 vCPUs, summing to 20 min.", "r²SCAN+rVV10+SOC single point with band energies, 2 runs (10 atoms, 3×3×3 k-mesh): 5.7 min (bands at 17 k-points) and 16 min (with a search for the band edges over many further k-points) on 16 vCPUs (Intel Xeon).", "Together these used 89 vCPU-hours."]}}